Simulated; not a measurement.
{"formula": "Sc3InP", "space_group": "Pm-3m", "property": "optical response and colour of a metal", "method": {"name": "r²SCAN", "program": "dft", "known_error": "In our tests on 21 metals, its reflectance near 633 nm missed the measured one by 4 percentage points in the median, but by 19 to 28 in copper, TiN and AuAl₂, and in an earlier test by 38 in VN."}, "notes": ["The spectrum is that of independent particles, without local fields or spin–orbit coupling. The free electrons' damping isn't calculated, but taken as 0.1 eV. The transitions between bands are smeared by 0.1 eV, and their lifetimes, which would smooth peaks and dips, are left out.", "A reflectance is a flat surface's at normal incidence, and the colour is that of its mirror reflection in daylight. They and ε are means over polarisations. The film is free-standing and has that mean ε, and the sunlight is AM1.5G. The sphere is far smaller than the wavelength, and a value for a range is a mean over photon energy. The dip is the lowest clear local minimum from 390 to 750 nm, and its place is only rough.", "The lowest plasmon is taken as the first energy at which ε₁ rises through zero with an ε₂ under 2, or under 5 if that zero is sharp. The strongest peak of energy loss can lie far higher."], "structure": {"cell": {"a": 4.882}, "sites": [["Sc", "3c", 0, 0.5, 0.5], ["In", "1a", 0, 0, 0], ["P", "1b", 0.5, 0.5, 0.5]], "relaxed_in": "r²SCAN", "starting_structure": "a calculated one from the Alexandria database"}, "values": {"unscreened_plasma_energy_of_free_electrons_eV": 2.46, "lowest_plasmon_eV": 7.06, "interband_onset_eV": null, "reflectance_percent": {"450 nm": 36, "550 nm": 58, "633 nm": 59, "650 nm": 58}, "permittivity_at_633_nm": {"ε1": 3.1, "ε2": 31}, "dip_in_reflectance": {"wavelength_nm": 450, "reflectance_percent": 36}, "interband_ε2": {"0.5 eV": 4.9, "0.75 eV": 5.9, "1 eV": 18, "1.25 eV": 18, "1.5 eV": 27, "2 eV": 30, "3 eV": 15, "5 eV": 6.8}, "colour_CIELAB": {"L*": 81, "a*": -5, "b*": 15, "C*": 16}, "sunlight_absorbed_by_an_opaque_piece_percent": 49, "daylight_through_a_10_nm_film_percent": 21, "absorption_of_a_small_sphere_in_water_um2_per_um3": {"400 to 700 nm": 16, "700 to 1350 nm": 3.2}, "mean_interband_ε2_from_800_to_2500_nm": 15}, "ground_state": {"method": "r²SCAN", "program": "dft", "energy_above_hull_meV_per_atom": 106, "magnetic_order": "none"}, "notes_on_the_results": {"notes": ["The mean ε₁ first rises through zero at 0.50 eV, but with an ε₂ of 9.8 that is too damped to count as a plasmon. The lowest zero that is sharp, or has little loss, is the plasmon at 7.06 eV.", "Up to 8 eV, the mean ε₂ of the transitions between bands has local peaks of 31 at 1.9 eV, 15 at 3.0 eV and 14 at 3.8 eV. It is already over 1 at 0.3 eV, the lowest energy that is looked at, so no onset is given. A clear window, in which it stays under 1 just above the plasmon, is looked for only where the plasmon lies under 5 eV.", "Between 0.5 and 5 eV, a small sphere of it in water absorbs with its most prominent peak at 2.65 eV, where its cross-section for each volume is 32 μm² per μm³ and ε is −2.0 + 8.6i. By 5 eV that cross-section has risen further, to 77. The sphere's plasmon needs ε₁ near −3.5 and a small ε₂."]}, "run_times": {"this_property": ["r²SCAN single point with independent-particle optics (5 atoms, 500 k-points, 76 bands, k·p interpolation between the k-points): 22 s on 4 vCPUs (Intel Xeon)."]}}